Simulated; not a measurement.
{"material": "HfGa₃ on β-Ga₂O₃(100)", "family": "contacts to zinc oxide and gallium oxide", "design": {"semiconductor": "beta-Ga2O3", "face": "(100)", "contact": "HfGa3"}, "name": "HfGa₃ on β-Ga₂O₃(100)", "semiconductor": "beta-Ga2O3", "semiconductor_face": "(100)", "contact": "HfGa3", "contact_structure": "relaxed from COD 1522705", "contact_space_group": "I4/mmm", "spin": "none, so any magnetic order is left out", "terminating_element": null, "segregated_element": null, "method": "Periodic cells of alternating semiconductor and contact, each with two interfaces and its own orientation of the contact, which takes the strain. The learned potential PET-MAD chose each cell's endings and arrangement. The DFT code then relaxed all but the semiconductor's middle in r²SCAN (PAW, 480 eV). A barrier joins r²SCAN's Fermi level to the bulk's HSE06 band edges through the electrostatic potential in that middle. It and the interface energy are means of the cell's two interfaces. The interface energy is against the bulk semiconductor and the strained contact, whose strain energy is the learned potential's, at the chemical potentials given, which are in the middle of any range that is left free, and against the pure element for any added atoms. That with no reservoir has each cell at the potentials that favour it least, of those that the two crystals allow. A relaxation has settled once its forces are under 0.12 eV/Å and the next step promises under 0.03 eV, or once they are under 0.35 eV/Å and two steps have gained under 0.03 eV.", "check_against_measurements": {"summary": "This method failed its comparison with measurements on such contacts. Against published electron barriers of 28 contacts on ZnO and β-Ga₂O₃, it was 0.57 eV off (root mean square), and 0.28 eV too low on average. The difference between two contacts was 0.75 eV off, which is worse than the 0.25 eV of predicting none, as it makes barriers vary with the metal far more than measured ones do. Compounds and interface energies are unchecked. That comparison came before the search was made to favour stoichiometric faces, and a rerun of most of its cases was still worse than predicting none. The calculated gaps of ZnO and β-Ga₂O₃ are only 2.50 and 4.19 eV, against a measured 3.35 (as quoted in Allen's thesis, University of Canterbury, 2008) and 4.88 (as quoted by Mock et al., Physical Review B 96, 245205, 2017), so hole barriers are probably too low. So these values are this method's, and aren't known to be a real contact's.", "properties": {}}, "notes": ["every interface is clean and at 0 K; the search lets the outer 3 to 4 Å of each crystal mix, which for a reactive metal can take up most or all of the contact, as that may be only 11 Å thick", "the search is short and can miss the lowest arrangement, and the barriers have no image lowering or band bending", "the k-mesh is shifted to leave out the zone's centre, so states at a band's very edge aren't sampled; a negative barrier means that the Fermi level lies in the band, and its size is rough", "in choosing the cells, any more or less O than a stoichiometric face has was priced at whichever end of the semiconductor's range of chemical potentials favours it least"], "caution": "Some of these results are doubtful; see the notes after them.", "electron_barrier_eV": 0.14, "hole_barrier_eV": 4.05, "hse06_band_gap_eV": 4.19, "interface_energy_J_per_m2": -0.46, "interface_energy_with_no_reservoir_J_per_m2": 0.18, "values_are": "means over the cells", "cells_without_a_result": 0, "barrier_standard_error_eV": 0.27, "barrier_standard_error_is": "from the 0.27 eV by which such a contact's cells usually scatter", "chemical_potentials_against_the_elements_eV": {"Ga": -0.28, "O": -3.29, "Hf": -0.82}, "cells": [{"contact_face": "(110)", "contact_strains_percent": [6.5, 1.0], "area_angstrom2": 52.9, "formula": "Ga78Hf14O77", "electron_barrier_eV": 0.14, "hole_barrier_eV": 4.05, "interface_energy_J_per_m2": -0.46, "rough_electron_barriers_at_the_semiconductors_upper_and_lower_faces_from_the_field_in_its_middle_eV": [0.03, 0.25], "k_mesh": [6, 4, 1], "largest_force_eV_per_angstrom": 0.113, "relaxation_settled": true, "thickest_mixed_layer_angstrom": 2.7, "contact_atoms": 43, "contact_atoms_over_3.6_angstrom_from_the_semiconductors": 24, "structure_from_the_learned_potential": {"lattice_angstrom": [[0.0, 5.808, 0.0], [-9.115, 0.0, 0.0], [-1.177, 0.044, 41.386]], "species": ["Hf", "Hf", "Ga", "Ga", "Ga", "Ga", "Ga", "Ga", "Ga", "Hf", "Hf", "O", "O", "O", "Ga", "O", "O", "Ga", "Ga", "Ga", "O", "O", "O", "O", "O", "O", "Ga", "Ga", "Ga", "Ga", "Ga", "Ga", "O", "O", "O", "O", "O", "O", "O", "O", "O", "O", "O", "O", "Ga", "Ga", "Ga", "Ga", "Ga", "Ga", "O", "O", "O", "O", "O", "O", "Ga", "Ga", "Ga", "Ga", "Ga", "Ga", "O", "O", "O", "O", "O", "O", "O", "O", "O", "O", "O", "O", "Ga", "Ga", "Ga", "Ga", "Ga", "Ga", "O", "O", "O", "O", "O", "O", "Ga", "Ga", "Ga", "Ga", "Ga", "Ga", "O", "O", "O", "O", "O", "O", "O", "O", "O", "O", "O", "O", "Ga", "Ga", "Ga", "Ga", "Ga", "Ga", "O", "O", "O", "O", "O", "O", "Ga", "Ga", "Ga", "Ga", "O", "Ga", "O", "O", "Ga", "O", "O", "O", "O", "O", "O", "Hf", "Hf", "Hf", "O", "O", "O", "Ga", "Hf", "Ga", "Ga", "Ga", "Ga", "Ga", "Ga", "Ga", "Hf", "Hf", "Ga", "Ga", "Ga", "Ga", "Ga", "Hf", "Hf", "Ga", "Ga", "Ga", "Ga", "Ga", "Ga", "Hf", "Hf", "Ga", "Ga", "Ga", "Ga", "Ga", "Ga"], "cartesian_positions_angstrom": [[-3.98, 1.547, -14.894], [-8.578, 4.392, -14.833], [-8.628, 1.484, -14.624], [-4.08, 4.442, -14.47], [-1.784, 0.016, -13.91], [-1.752, 2.994, -13.772], [-6.098, 0.244, -13.696], [-6.233, 2.853, -13.686], [-7.494, 4.646, -12.336], [-3.086, 2.913, -11.068], [-9.097, 2.863, -11.038], [-4.616, 1.564, -11.017], [-4.508, 4.294, -10.975], [-1.498, 1.514, -10.965], [-6.072, 2.852, -10.914], [-7.596, 1.582, -10.88], [-1.534, 4.268, -10.88], [-7.591, 5.685, -10.09], [-4.603, 0.021, -9.983], [-1.51, -0.004, -9.884], [-9.098, 2.955, -8.973], [-6.122, 0.033, -8.986], [-3.03, 2.883, -8.973], [-3.075, 0.084, -8.971], [-9.061, 0.068, -8.968], [-6.07, 2.922, -8.968], [-1.516, 2.923, -7.869], [-7.573, 2.899, -7.873], [-4.554, 2.917, -7.88], [-6.086, 5.724, -7.036], [-9.095, 5.733, -7.027], [-3.053, 5.75, -7.026], [-1.523, 4.544, -7.046], [-4.555, 4.522, -7.013], [-7.594, 4.5, -6.987], [-1.509, 1.346, -6.918], [-4.564, 1.342, -6.908], [-7.592, 1.333, -6.896], [-3.034, 0.153, -5.074], [-0.005, 0.15, -5.073], [-6.073, 0.149, -5.073], [-3.038, 2.77, -4.931], [0.0, 2.77, -4.931], [-6.076, 2.77, -4.931], [-1.519, 1.561, -4.864], [-7.596, 1.561, -4.864], [-4.557, 1.561, -4.864], [-3.038, 4.38, -4.054], [0.0, 4.38, -4.054], [-6.076, 4.38, -4.054], [-1.519, 4.423, -3.02], [-7.596, 4.423, -3.02], [-4.557, 4.423, -3.02], [-1.519, 1.426, -2.931], [-7.596, 1.426, -2.931], [-4.557, 1.426, -2.931], [0.0, 1.469, -1.897], [-6.076, 1.469, -1.897], [-3.038, 1.469, -1.897], [-1.519, 4.288, -1.087], [-7.596, 4.288, -1.087], [-4.557, 4.288, -1.087], [0.0, 3.079, -1.02], [-6.076, 3.079, -1.02], [-3.038, 3.079, -1.02], [0.0, 5.69, -0.913], [-6.076, 5.69, -0.913], [-3.038, 5.69, -0.913], [-1.519, 4.504, 0.913], [-7.596, 4.504, 0.913], [-4.557, 4.504, 0.913], [-1.519, 1.308, 1.02], [-7.596, 1.308, 1.02], [-4.557, 1.308, 1.02], [0.0, 0.099, 1.087], [-6.076, 0.099, 1.087], [-3.038, 0.099, 1.087], [-1.519, 2.918, 1.897], [-7.596, 2.918, 1.897], [-4.557, 2.918, 1.897], [0.0, 2.961, 2.931], [-6.076, 2.961, 2.931], [-3.038, 2.961, 2.931], [0.0, 5.772, 3.02], [-6.076, 5.772, 3.02], [-3.038, 5.772, 3.02], [-7.596, 0.006, 4.054], [-4.557, 0.006, 4.054], [-1.519, 0.006, 4.054], [0.0, 2.826, 4.864], [-6.076, 2.826, 4.864], [-3.038, 2.826, 4.864], [-7.596, 1.616, 4.931], [-4.557, 1.616, 4.931], [-1.519, 1.616, 4.931], [-7.607, 4.235, 5.072], [-4.561, 4.233, 5.07], [-1.503, 4.235, 5.074], [-3.026, 3.053, 6.887], [-6.098, 3.049, 6.9], [-9.106, 3.035, 6.936], [-6.087, 5.638, 7.004], [-3.03, 5.637, 6.998], [-0.001, 5.652, 7.055], [-4.558, 4.444, 7.033], [-7.606, 4.44, 7.041], [-1.514, 4.438, 7.047], [-2.999, 1.456, 7.804], [-6.126, 1.453, 7.821], [-9.101, 1.458, 7.919], [-4.56, 1.499, 8.796], [-1.531, 1.491, 8.938], [-7.578, 1.431, 8.988], [-4.548, 4.321, 9.008], [-7.583, 4.344, 9.035], [-1.546, 4.339, 9.035], [-0.007, 4.315, 10.016], [-6.058, 4.312, 10.02], [-3.057, 4.457, 10.055], [-4.547, 1.511, 10.635], [-3.102, 0.287, 10.888], [-1.533, 1.491, 10.865], [-0.015, 2.73, 10.95], [-6.014, 2.705, 10.964], [-7.599, 1.586, 10.94], [-5.99, 0.101, 11.078], [-3.064, 2.844, 11.111], [-0.031, 0.052, 11.104], [-4.421, 4.297, 12.866], [-1.605, 1.424, 12.869], [-7.572, 1.32, 12.929], [-5.816, 5.587, 13.173], [-0.256, 5.733, 13.233], [-2.976, 2.978, 13.296], [-7.563, 4.495, 13.376], [-1.508, 4.256, 13.485], [-4.663, 1.49, 13.699], [-7.346, 2.772, 14.212], [-5.041, 1.704, 15.708], [-4.953, 4.619, 15.784], [-0.297, 0.689, 15.928], [-2.7, 2.965, 16.717], [-2.808, 0.116, 16.944], [-7.412, 2.897, 17.075], [-7.173, 0.198, 17.159], [-0.421, 4.463, 18.057], [-5.139, 4.458, 18.489], [-0.588, 1.594, 18.451], [-4.543, 1.624, 18.439], [-2.785, 0.071, 19.7], [-7.374, 3.073, 19.789], [-2.778, 3.175, 19.696], [-7.377, 0.117, 19.765], [-5.156, 1.606, 21.108], [-0.579, 4.503, 21.022], [-0.345, 1.6, 21.122], [-4.972, 4.508, 21.167], [-2.85, 2.994, 22.416], [-7.401, 0.095, 22.459], [-2.854, 0.245, 22.36], [-7.399, 3.108, 22.46], [-5.156, 4.506, 23.871], [-0.59, 1.6, 23.809], [-0.615, 4.498, 23.787], [-5.203, 1.603, 23.806], [-2.862, 0.162, 24.919], [-7.47, 3.109, 25.097], [-2.885, 3.038, 25.052], [-7.482, 0.148, 25.095]]}, "structure_relaxed_in_r2scan": {"lattice_angstrom": [[0.0, 5.808, 0.0], [-9.115, 0.0, 0.0], [-1.148, -0.005, 41.286]], "species": ["Hf", "Hf", "Ga", "Ga", "Ga", "Ga", "Ga", "Ga", "Ga", "Hf", "Hf", "O", "O", "O", "Ga", "O", "O", "Ga", "Ga", "Ga", "O", "O", "O", "O", "O", "O", "Ga", "Ga", "Ga", "Ga", "Ga", "Ga", "O", "O", "O", "O", "O", "O", "O", "O", "O", "O", "O", "O", "Ga", "Ga", "Ga", "Ga", "Ga", "Ga", "O", "O", "O", "O", "O", "O", "Ga", "Ga", "Ga", "Ga", "Ga", "Ga", "O", "O", "O", "O", "O", "O", "O", "O", "O", "O", "O", "O", "Ga", "Ga", "Ga", "Ga", "Ga", "Ga", "O", "O", "O", "O", "O", "O", "Ga", "Ga", "Ga", "Ga", "Ga", "Ga", "O", "O", "O", "O", "O", "O", "O", "O", "O", "O", "O", "O", "Ga", "Ga", "Ga", "Ga", "Ga", "Ga", "O", "O", "O", "O", "O", "O", "Ga", "Ga", "Ga", "Ga", "O", "Ga", "O", "O", "Ga", "O", "O", "O", "O", "O", "O", "Hf", "Hf", "Hf", "O", "O", "O", "Ga", "Hf", "Ga", "Ga", "Ga", "Ga", "Ga", "Ga", "Ga", "Hf", "Hf", "Ga", "Ga", "Ga", "Ga", "Ga", "Hf", "Hf", "Ga", "Ga", "Ga", "Ga", "Ga", "Ga", "Hf", "Hf", "Ga", "Ga", "Ga", "Ga", "Ga", "Ga"], "cartesian_positions_angstrom": [[-3.973, 1.559, -14.792], [-8.574, 4.385, -14.74], [-8.582, 1.474, -14.456], [-4.044, 4.471, -14.285], [-1.746, 0.02, -13.89], [-1.733, 2.96, -13.725], [-6.163, 0.232, -13.736], [-6.251, 2.836, -13.702], [-7.435, 4.594, -12.267], [-3.106, 2.929, -11.119], [-9.152, 2.827, -11.112], [-4.614, 1.577, -10.968], [-4.458, 4.331, -10.95], [-1.536, 1.484, -10.936], [-6.097, 2.833, -10.924], [-7.627, 1.604, -10.796], [-1.526, 4.236, -10.797], [-7.588, 5.693, -10.074], [-4.6, 0.033, -9.962], [-1.514, -0.013, -9.859], [-9.107, 2.945, -8.956], [-6.109, 0.04, -8.94], [-3.039, 2.88, -8.942], [-3.075, 0.076, -8.924], [-9.069, 0.044, -8.928], [-6.069, 2.937, -8.938], [-1.518, 2.926, -7.888], [-7.589, 2.899, -7.891], [-4.553, 2.923, -7.88], [-6.087, 5.716, -7.03], [-9.098, 5.72, -7.02], [-3.05, 5.741, -7.015], [-1.526, 4.528, -6.983], [-4.557, 4.514, -6.954], [-7.595, 4.489, -6.945], [-1.513, 1.349, -6.876], [-4.563, 1.344, -6.866], [-7.596, 1.335, -6.864], [-3.034, 0.16, -5.032], [-0.003, 0.157, -5.034], [-6.077, 0.157, -5.034], [-3.038, 2.77, -4.931], [0.0, 2.77, -4.931], [-6.076, 2.77, -4.931], [-1.519, 1.561, -4.864], [-7.596, 1.561, -4.864], [-4.557, 1.561, -4.864], [-3.038, 4.38, -4.054], [0.0, 4.38, -4.054], [-6.076, 4.38, -4.054], [-1.519, 4.423, -3.02], [-7.596, 4.423, -3.02], [-4.557, 4.423, -3.02], [-1.519, 1.426, -2.931], [-7.596, 1.426, -2.931], [-4.557, 1.426, -2.931], [0.0, 1.469, -1.897], [-6.076, 1.469, -1.897], [-3.038, 1.469, -1.897], [-1.519, 4.288, -1.087], [-7.596, 4.288, -1.087], [-4.557, 4.288, -1.087], [0.0, 3.079, -1.02], [-6.076, 3.079, -1.02], [-3.038, 3.079, -1.02], [0.0, 5.69, -0.913], [-6.076, 5.69, -0.913], [-3.038, 5.69, -0.913], [-1.519, 4.504, 0.913], [-7.596, 4.504, 0.913], [-4.557, 4.504, 0.913], [-1.519, 1.308, 1.02], [-7.596, 1.308, 1.02], [-4.557, 1.308, 1.02], [0.0, 0.099, 1.087], [-6.076, 0.099, 1.087], [-3.038, 0.099, 1.087], [-1.519, 2.918, 1.897], [-7.596, 2.918, 1.897], [-4.557, 2.918, 1.897], [0.0, 2.961, 2.931], [-6.076, 2.961, 2.931], [-3.038, 2.961, 2.931], [0.0, 5.772, 3.02], [-6.076, 5.772, 3.02], [-3.038, 5.772, 3.02], [-7.596, 0.006, 4.054], [-4.557, 0.006, 4.054], [-1.519, 0.006, 4.054], [0.0, 2.826, 4.864], [-6.076, 2.826, 4.864], [-3.038, 2.826, 4.864], [-7.596, 1.616, 4.931], [-4.557, 1.616, 4.931], [-1.519, 1.616, 4.931], [-7.607, 4.227, 5.038], [-4.56, 4.225, 5.038], [-1.506, 4.226, 5.041], [-3.028, 3.048, 6.859], [-6.094, 3.049, 6.865], [-9.107, 3.037, 6.898], [-6.085, 5.65, 6.947], [-3.029, 5.646, 6.943], [-0.001, 5.658, 7.003], [-4.556, 4.45, 7.038], [-7.601, 4.447, 7.047], [-1.515, 4.441, 7.055], [-3.0, 1.447, 7.81], [-6.123, 1.451, 7.821], [-9.101, 1.455, 7.915], [-4.56, 1.503, 8.773], [-1.527, 1.492, 8.906], [-7.578, 1.43, 8.947], [-4.553, 4.338, 8.975], [-7.577, 4.354, 9.001], [-1.548, 4.343, 9.006], [-0.004, 4.32, 10.005], [-6.055, 4.331, 10.029], [-3.065, 4.431, 10.058], [-4.555, 1.493, 10.637], [-3.093, 0.285, 10.81], [-1.529, 1.483, 10.88], [-0.005, 2.717, 10.882], [-6.02, 2.703, 10.894], [-7.589, 1.565, 10.956], [-5.998, 0.125, 11.031], [-3.067, 2.821, 11.056], [-0.029, 0.06, 11.058], [-4.409, 4.328, 12.727], [-1.607, 1.436, 12.824], [-7.558, 1.314, 12.891], [-5.796, 5.584, 13.22], [-0.259, 5.711, 13.249], [-3.023, 2.978, 13.296], [-7.584, 4.475, 13.334], [-1.532, 4.266, 13.473], [-4.627, 1.498, 13.599], [-7.27, 2.77, 14.207], [-5.023, 1.717, 15.676], [-4.945, 4.608, 15.736], [-0.319, 0.714, 15.907], [-2.768, 2.981, 16.808], [-2.841, 0.114, 16.958], [-7.339, 2.897, 17.149], [-7.115, 0.198, 17.102], [-0.468, 4.376, 17.9], [-5.14, 4.434, 18.442], [-0.557, 1.528, 18.431], [-4.682, 1.583, 18.4], [-2.809, 0.059, 19.643], [-7.376, 3.063, 19.776], [-2.781, 3.103, 19.652], [-7.358, 0.121, 19.687], [-5.14, 1.612, 21.105], [-0.564, 4.517, 20.947], [-0.424, 1.604, 21.101], [-5.014, 4.522, 21.122], [-2.833, 3.017, 22.361], [-7.393, 0.128, 22.375], [-2.835, 0.186, 22.303], [-7.393, 3.07, 22.401], [-5.148, 4.527, 23.854], [-0.59, 1.615, 23.8], [-0.551, 4.503, 23.767], [-5.177, 1.621, 23.816], [-2.845, 0.148, 24.858], [-7.45, 3.09, 25.014], [-2.894, 3.06, 25.025], [-7.491, 0.149, 25.013]]}}], "notes_on_the_results": {"notes": ["in cell 1 one or more of the contact's atoms have at least four O neighbours, as in their oxide, which the mixed layer's thickness can miss; the barrier is that of this reacted interface", "at electron barriers under 0.31 eV the Fermi level is inside r²SCAN's own conduction band, whose electrons may hold the barrier up", "in its cell the two crystals have mixed, so the interface isn't abrupt: the barrier there is that of the mixed layer found, and not of the contact's own crystal and face, and the interface energy includes the heat of that reaction, as far as this thin cell and short search let it go", "the search could add or remove atoms at the chemical potentials given, as if from a reservoir, and the interface energy includes what that gained; had the two crystals been their only source, with pure elements left over, the same cells would give 0.18 J/m², or less if those elements reacted in turn", "the valence edge is the highest level on the k-mesh, without spin–orbit coupling, so the gap and the hole barrier may be a little over this method's converged values"]}, "run_times": ["structure search with the learned potential PET-MAD, 2 runs (169 to 233 atoms): 678 to 939 s each on 16 vCPUs (Intel Xeon).", "r²SCAN relaxation (169 atoms): 266 s on 16 vCPUs (AMD EPYC).", "r²SCAN single point (169 atoms): 1,585 s on 16 vCPUs (AMD EPYC)."]}